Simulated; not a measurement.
{"formula": "LaAcIn2Se4", "space_group": "P2/m", "property": "orbital make-up of the electronic states", "method": {"name": "r²SCAN+rVV10, with Löwdin's projections of the states", "program": "our DFT code", "known_error": "In our tests on 61 crystals, our DFT code and VASP agreed within 0.05 eV on a centre and 1 point on a share nine times in ten, but another choice of orbitals often changes a share by 10 to 60% of itself, and typically moves a centre by 0.1 eV, or by 0.3 for an early metal's d and 0.7 for a metal's p."}, "notes": ["Our DFT code projects the states on free atoms' orbitals, made orthogonal by Löwdin's method, and our own script averages over energy, so counts and shares are approximate.", "A shell's centre is the mean energy of the middle 80% of its filled states, over all its element's atoms, and its marks are the means around their 10% and 90% points. Its count includes its share of the bonds, so a formally empty shell has one too.", "Energies are from the valence-band top, and states are counted down to −12 eV, or −17 for La 5d, In 5s, In 5p, Ac 6d and Se 4p. A shell may have gaps between its marks, so its centre is a mean and needn't be a level. Weight in a distant band can pull a mark far out, and the centre too.", "The shares of the highest filled and the lowest empty state are means over any states that are degenerate with them. Those within 0.3 eV can differ, since a flatter band nearby can outweigh that state.", "The rest of the states lies in shells that aren't named, such as most elements' outer s, or in no orbital, as between the atoms. Most metals' empty p shells aren't projected on, so their neighbours' counts and shares take in part of that weight.", "The d shells of La and Ac are wide enough to take in part of the neighbours' states, so their weight in the filled states can be too high.", "The f shell of La is empty in the free atom, so its count is mixed in from other states, and its weight in the filled states depends much on the projection.", "The f shell of Ac is empty in the free atom, so its count is mixed in from other states, and its weight in the filled states depends much on the projection.", "r²SCAN puts the empty f levels of La too low, so their share of the lowest empty states can be too high.", "These states are calculated without spin–orbit coupling, which would split In 5p and Se 4p.", "The remaining notes are on the crystal's structure and ground state.", "The gap in r²SCAN+rVV10 is typically 20 to 30% too narrow, by our tests."], "values": {"filled_shells": {"La 5d": {"electrons_per_atom": 1.7, "centre_eV": null, "lower_mark_eV": null, "upper_mark_eV": -1.2}, "La 4f": {"electrons_per_atom": 0.2, "centre_eV": -2.0, "lower_mark_eV": -3.2, "upper_mark_eV": -0.8}, "In 5s": {"electrons_per_atom": 1.9, "centre_eV": -3.28, "lower_mark_eV": -5.2, "upper_mark_eV": -0.8}, "In 5p": {"electrons_per_atom": 0.9, "centre_eV": null, "lower_mark_eV": null, "upper_mark_eV": -2.2}, "Ac 6d": {"electrons_per_atom": 1.8, "centre_eV": null, "lower_mark_eV": null, "upper_mark_eV": -1.4}, "Ac 5f": {"electrons_per_atom": 0.4, "centre_eV": -2.54, "lower_mark_eV": -4.4, "upper_mark_eV": -1.3}, "Se 4p": {"electrons_per_atom": 4.6, "centre_eV": -2.66, "lower_mark_eV": -4.2, "upper_mark_eV": -1.5}}, "shares_within_0.3_eV_of_the_valence_band_top_percent": {"Se 4p": 53, "In 5s": 32, "Ac 5f": 4, "La 4f": 3, "Ac 6d": 2, "In 5p": 1, "La 5d": 1, "the rest": 5}, "shares_within_0.3_eV_of_the_conduction_band_bottom_percent": {"La 5d": 39, "Ac 6d": 30, "Se 4p": 11, "La 4f": 5, "In 5p": 4, "Ac 5f": 1, "the rest": 10}, "shares_of_the_highest_filled_state_percent": {"Se 4p": 55, "In 5s": 32, "Ac 5f": 5, "La 4f": 5, "the rest": 3}, "shares_of_the_lowest_empty_state_percent": {"La 5d": 48, "Ac 6d": 31, "Se 4p": 12, "the rest": 10}}, "structure": {"cell": {"a": 7.69, "b": 4.439, "c": 8.01, "beta": 108.66}, "sites": [["La", "1a", 0, 0, 0], ["In", "1f", 0, 0.5, 0.5], ["In", "1g", 0.5, 0, 0.5], ["Ac", "1e", 0.5, 0.5, 0], ["Se", "2m", 0.2514, 0, 0.7771], ["Se", "2n", 0.2325, 0.5, 0.2194]], "relaxed_in": "r²SCAN+rVV10", "starting_structure": "a calculated one from the Alexandria database"}, "ground_state": {"method": "r²SCAN+rVV10", "program": "our DFT code", "energy_above_hull_meV_per_atom": 129, "magnetic_order": "none"}, "notes_on_the_results": {"notes": ["Part of La 5d lies far down, among the s bands, which pull its lower mark down to −11.1 eV, and can pull its centre too, which comes out at −3.53 eV, so neither is given as a value.", "Part of In 5p lies far down, among the s bands, which pull its lower mark down to −12.5 eV, and can pull its centre too, which comes out at −4.13 eV, so neither is given as a value.", "Part of Ac 6d lies far down, among the s bands, which pull its lower mark down to −12.7 eV, and can pull its centre too, which comes out at −4.12 eV, so neither is given as a value."]}, "run_times": {"this_property": ["Our DFT code, r²SCAN+rVV10 single point with density of states (8 atoms, 96 k-points, 832-point k-mesh for the density of states): 2.2 min on 16 vCPUs (Intel Xeon)."]}}